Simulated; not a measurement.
{"formula": "C24H30Cl2N2O6", "space_group": "P-1", "property": "electric field gradients and quadrupole couplings", "method": {"name": "r²SCAN+rVV10", "program": "dft", "known_error": "In our tests on 74 crystals, 83 quadrupole couplings of various elements lay typically 10% from the measured ones, and within 25% four times in five, though small ones can be far off."}, "notes": ["The gradients are for atoms at rest. Vzz is the tensor's principal value of largest size. A coupling is the size of eQVzz/h, for the isotope's tabulated quadrupole moment Q (Stone, IAEA, INDC(NDS)-0833, 2021). A site's number counts its element's sites in the structure's order.", "Our tests had no ²H, and no ¹⁴N in a molecule. Where water or a CH₃, NH₃ or NH₄ group turns, a measured coupling is an average, and can be far smaller.", "The remaining notes are on the crystal's structure and ground state.", "In a crystal of molecules, the gap in r²SCAN+rVV10 was typically 35 to 45% narrower than by G₀W₀ in our tests."], "values": {"sites": {"C1": {"Vzz_1e21_V_per_m2": 0.5, "asymmetry": 0.78}, "C2": {"Vzz_1e21_V_per_m2": -0.31, "asymmetry": 0.25}, "C3": {"Vzz_1e21_V_per_m2": 3.73, "asymmetry": 0.39}, "C4": {"Vzz_1e21_V_per_m2": 4.04, "asymmetry": 0.8}, "C5": {"Vzz_1e21_V_per_m2": 2.51, "asymmetry": 0.28}, "C6": {"Vzz_1e21_V_per_m2": 3.55, "asymmetry": 0.15}, "C7": {"Vzz_1e21_V_per_m2": 2.12, "asymmetry": 0.61}, "C8": {"Vzz_1e21_V_per_m2": -3.78, "asymmetry": 0.58}, "C9": {"Vzz_1e21_V_per_m2": -0.42, "asymmetry": 0.5}, "C10": {"Vzz_1e21_V_per_m2": 0.64, "asymmetry": 0.23}, "C11": {"Vzz_1e21_V_per_m2": 3.26, "asymmetry": 0.08}, "C12": {"Vzz_1e21_V_per_m2": 2.51, "asymmetry": 0.27}, "H1": {"Vzz_1e21_V_per_m2": 2.73, "asymmetry": 0.02, "isotope": "2H", "quadrupole_coupling_size_MHz": 0.189, "highest_NQR_line_MHz": 0.143}, "H2": {"Vzz_1e21_V_per_m2": 2.72, "asymmetry": 0.02, "isotope": "2H", "quadrupole_coupling_size_MHz": 0.188, "highest_NQR_line_MHz": 0.142}, "H3": {"Vzz_1e21_V_per_m2": 2.73, "asymmetry": 0.03, "isotope": "2H", "quadrupole_coupling_size_MHz": 0.189, "highest_NQR_line_MHz": 0.143}, "H4": {"Vzz_1e21_V_per_m2": 2.71, "asymmetry": 0.03, "isotope": "2H", "quadrupole_coupling_size_MHz": 0.187, "highest_NQR_line_MHz": 0.142}, "H5": {"Vzz_1e21_V_per_m2": 2.08, "asymmetry": 0.16, "isotope": "2H", "quadrupole_coupling_size_MHz": 0.144, "highest_NQR_line_MHz": 0.114}, "H6": {"Vzz_1e21_V_per_m2": 2.7, "asymmetry": 0.03, "isotope": "2H", "quadrupole_coupling_size_MHz": 0.187, "highest_NQR_line_MHz": 0.141}, "H7": {"Vzz_1e21_V_per_m2": 2.92, "asymmetry": 0.06, "isotope": "2H", "quadrupole_coupling_size_MHz": 0.202, "highest_NQR_line_MHz": 0.154}, "H8": {"Vzz_1e21_V_per_m2": 2.85, "asymmetry": 0.03, "isotope": "2H", "quadrupole_coupling_size_MHz": 0.197, "highest_NQR_line_MHz": 0.149}, "H9": {"Vzz_1e21_V_per_m2": 2.74, "asymmetry": 0.03, "isotope": "2H", "quadrupole_coupling_size_MHz": 0.189, "highest_NQR_line_MHz": 0.144}, "H10": {"Vzz_1e21_V_per_m2": 3.15, "asymmetry": 0.17, "isotope": "2H", "quadrupole_coupling_size_MHz": 0.218, "highest_NQR_line_MHz": 0.172}, "H11": {"Vzz_1e21_V_per_m2": 2.72, "asymmetry": 0.03, "isotope": "2H", "quadrupole_coupling_size_MHz": 0.188, "highest_NQR_line_MHz": 0.142}, "H12": {"Vzz_1e21_V_per_m2": 2.69, "asymmetry": 0.03, "isotope": "2H", "quadrupole_coupling_size_MHz": 0.186, "highest_NQR_line_MHz": 0.141}, "H13": {"Vzz_1e21_V_per_m2": 3.45, "asymmetry": 0.18, "isotope": "2H", "quadrupole_coupling_size_MHz": 0.238, "highest_NQR_line_MHz": 0.189}, "H14": {"Vzz_1e21_V_per_m2": 2.9, "asymmetry": 0.07, "isotope": "2H", "quadrupole_coupling_size_MHz": 0.2, "highest_NQR_line_MHz": 0.154}, "H15": {"Vzz_1e21_V_per_m2": 2.7, "asymmetry": 0.08, "isotope": "2H", "quadrupole_coupling_size_MHz": 0.187, "highest_NQR_line_MHz": 0.143}, "O1": {"Vzz_1e21_V_per_m2": -14.2, "asymmetry": 0.15, "isotope": "17O", "quadrupole_coupling_size_MHz": 8.79, "highest_NQR_line_MHz": 2.63}, "O2": {"Vzz_1e21_V_per_m2": -12.7, "asymmetry": 0.7, "isotope": "17O", "quadrupole_coupling_size_MHz": 7.83, "highest_NQR_line_MHz": 2.18}, "O3": {"Vzz_1e21_V_per_m2": 12.2, "asymmetry": 0.16, "isotope": "17O", "quadrupole_coupling_size_MHz": 7.58, "highest_NQR_line_MHz": 2.26}, "N": {"Vzz_1e21_V_per_m2": -6.24, "asymmetry": 0.27, "isotope": "14N", "quadrupole_coupling_size_MHz": 3.09, "highest_NQR_line_MHz": 2.53}, "Cl": {"Vzz_1e21_V_per_m2": 34.7, "asymmetry": 0.12, "Vzz_axis": "towards a neighbouring C", "isotope": "35Cl", "quadrupole_coupling_size_MHz": 68.6, "highest_NQR_line_MHz": 34.4}}}, "structure": {"cell": {"a": 4.997, "b": 8.067, "c": 15.766, "alpha": 75.39, "beta": 89.38, "gamma": 74.97}, "sites": [["C", "2i", 0.0116, 0.4238, 0.3103], ["C", "2i", 0.0633, 0.4927, 0.5448], ["C", "2i", 0.0847, 0.7692, 0.0551], ["C", "2i", 0.1025, 0.3224, 0.1698], ["C", "2i", 0.1022, 0.0356, 0.753], ["C", "2i", 0.1108, 0.0725, 0.834], ["C", "2i", 0.116, 0.813, 0.1398], ["C", "2i", 0.1352, 0.883, 0.3023], ["C", "2i", 0.1375, 0.4074, 0.4005], ["C", "2i", 0.2178, 0.3262, 0.2567], ["C", "2i", 0.356, 0.7371, 0.1953], ["C", "2i", 0.3649, 0.7709, 0.277], ["H", "2i", 0.0609, 0.436, 0.7253], ["H", "2i", 0.1342, 0.3518, 0.58], ["H", "2i", 0.1712, 0.629, 0.6823], ["H", "2i", 0.2085, 0.2667, 0.4361], ["H", "2i", 0.2084, 0.2218, 0.0709], ["H", "2i", 0.2485, 0.5431, 0.5363], ["H", "2i", 0.2779, 0.946, 0.7332], ["H", "2i", 0.2962, 0.0131, 0.8771], ["H", "2i", 0.3049, 0.188, 0.2935], ["H", "2i", 0.2871, 0.6639, 0.9611], ["H", "2i", 0.3231, 0.4573, 0.3928], ["H", "2i", 0.396, 0.3826, 0.2433], ["H", "2i", 0.5028, 0.693, 0.04], ["H", "2i", 0.4528, 0.2902, 0.6787], ["H", "2i", 0.465, 0.3533, 0.8232], ["O", "2i", 0.1353, 0.601, 0.8602], ["O", "2i", 0.1541, 0.2005, 0.9789], ["O", "2i", 0.2882, 0.2255, 0.1294], ["N", "2i", 0.3111, 0.6952, 0.0188], ["Cl", "2i", 0.1469, 0.9204, 0.4061]], "relaxed_in": "r²SCAN+rVV10", "starting_structure": "a measured one from the Crystallography Open Database"}, "ground_state": {"method": "r²SCAN+rVV10", "program": "dft", "energy_above_hull_meV_per_atom": 162, "magnetic_order": "none"}, "notes_on_the_results": {"notes": ["By Löwdin's projections, Cl's p orbital along the axis of Vzz holds 1.28 electrons, and the two across it 1.94 each on average. These counts move charge from anions to cations, so they compare only between sites with like neighbours, and to about 0.03 electron. In our tests such counts followed large changes of a gradient, but not always those of about 10%.", "The remaining notes are on the crystal's structure and ground state.", "Its volume ends 6% smaller than in the measured structure from which it began. The calculation leaves out thermal and zero-point expansion."]}, "run_times": {"this_property": ["r²SCAN+rVV10 single point with electric field gradients (64 atoms, 80 k-points): 33 s on 16 vCPUs (AMD EPYC).", "r²SCAN+rVV10 single point (64 atoms, 80 k-points): 51 s on 16 vCPUs (AMD EPYC).", "Together these used 22 vCPU-minutes."]}}